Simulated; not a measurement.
{"formula": "(H3O)Cl·H2O", "space_group": "P2_1/c", "property": "orbital make-up of the electronic states", "method": {"name": "r²SCAN+rVV10, with Löwdin's projections of the states", "program": "our DFT code", "known_error": "In our tests on 61 crystals, our DFT code and VASP agreed within 0.05 eV on a centre and 1 point on a share nine times in ten, but another choice of orbitals often changes a share by 10 to 60% of itself, and typically moves a centre by 0.1 eV, or by 0.3 for an early metal's d and 0.7 for a metal's p."}, "notes": ["Our DFT code projects the states on free atoms' orbitals, made orthogonal by Löwdin's method, and our own script averages over energy, so counts and shares are approximate.", "A shell's centre is the mean energy of the middle 80% of its filled states, over all its element's atoms, and its marks are the means around their 10% and 90% points. Its count includes its share of the bonds, so a formally empty shell has one too.", "What a shell has below the lowest energy that is counted, as in the 2s bands of N, O and F, is left out, so its count can be short.", "Energies are from the valence-band top, and states are counted down to −12 eV. A shell may have gaps between its marks, so its centre is a mean and needn't be a level. Weight in a distant band can pull a mark far out, and the centre too.", "The shares of the highest filled and the lowest empty state are means over any states that are degenerate with them. Those within 0.3 eV can differ, since a flatter band nearby can outweigh that state.", "The rest of the states lies in shells that aren't named, such as most elements' outer s, or in no orbital, as between the atoms.", "The remaining notes are on the crystal's structure and ground state.", "In a crystal of molecules, the gap in r²SCAN+rVV10 was typically 35 to 45% narrower than by G₀W₀ in our tests."], "structure": {"cell": {"a": 3.848, "b": 11.877, "c": 6.743, "beta": 100.82}, "sites": [["O", "4e", 0.079, 0.1243, 0.0238], ["O", "4e", 0.1734, 0.5552, 0.1971], ["H", "4e", 0.0483, 0.5955, 0.3522], ["H", "4e", 0.1028, 0.6468, 0.5961], ["H", "4e", 0.23, 0.1915, 0.0675], ["H", "4e", 0.2577, 0.6017, 0.0959], ["H", "4e", 0.2775, 0.0198, 0.6942], ["Cl", "4e", 0.4584, 0.6744, 0.8473]], "relaxed_in": "r²SCAN+rVV10", "starting_structure": "a measured one from the Crystallography Open Database"}, "values": {"filled_shells": {"O 2p": {"electrons_per_atom": 5.0, "centre_eV": -4.82, "lower_mark_eV": -8.2, "upper_mark_eV": -1.2}, "H 1s": {"electrons_per_atom": 0.4, "centre_eV": -7.43, "lower_mark_eV": -8.3, "upper_mark_eV": -3.3}, "Cl 3p": {"electrons_per_atom": 5.6, "centre_eV": -0.64, "lower_mark_eV": -1.6, "upper_mark_eV": -0.2}}, "shares_within_0.3_eV_of_the_valence_band_top_percent": {"Cl 3p": 93, "O 2p": 6, "H 1s": 1}, "shares_within_0.3_eV_of_the_conduction_band_bottom_percent": {"H 1s": 63, "O 2p": 2, "Cl 3p": 1, "the rest": 34}, "shares_of_the_highest_filled_state_percent": {"Cl 3p": 95, "O 2p": 4, "H 1s": 1}, "shares_of_the_lowest_empty_state_percent": {"H 1s": 64, "O 2p": 1, "the rest": 34}}, "ground_state": {"method": "r²SCAN+rVV10", "program": "our DFT code", "energy_above_hull_meV_per_atom": 2, "magnetic_order": "none"}, "run_times": {"this_property": ["Our DFT code, r²SCAN+rVV10 single point with density of states (32 atoms, 84 k-points, 675-point k-mesh for the density of states): 31 s on 16 vCPUs (AMD EPYC)."]}}